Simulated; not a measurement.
{"formula": "C7H5AlCl2O2", "space_group": "P-1", "property": "band gap under pressure", "method": {"name": "r²SCAN+rVV10, from cells of slightly less and more volume with the shape and atoms relaxed, at 0 K", "program": "dft", "known_error": "In our tests of r²SCAN on nine mostly stiff crystals without moments, the gap's dE/d ln V was on average 1.0 eV from the measured one and its dE/dP 7 meV per GPa, though a soft crystal's error per GPa can be many times that."}, "notes": ["Its molecules, chains or layers are only weakly bound to one another, so the modulus, and any slope per GPa, is rough.", "The remaining notes are on the crystal's structure and ground state.", "In a crystal of molecules, the gap in r²SCAN+rVV10 was typically 35 to 45% narrower than by G₀W₀ in our tests."], "caution": "Some of these results are doubtful; see the notes after them.", "structure": {"cell": {"a": 7.18, "b": 8.484, "c": 8.622, "alpha": 111.07, "beta": 111.26, "gamma": 96.46}, "sites": [["Al", "2i", 0.048, 0.2712, 0.1293], ["H", "2i", 0.2303, 0.7475, 0.37], ["H", "2i", 0.2057, 0.2843, 0.5374], ["H", "2i", 0.4043, 0.8024, 0.6973], ["H", "2i", 0.3843, 0.3399, 0.8651], ["H", "2i", 0.4831, 0.1019, 0.9449], ["C", "2i", 0.1036, 0.9796, 0.2413], ["C", "2i", 0.2079, 0.0126, 0.4341], ["C", "2i", 0.264, 0.8763, 0.4788], ["C", "2i", 0.2507, 0.18, 0.5732], ["C", "2i", 0.3621, 0.908, 0.6624], ["C", "2i", 0.3501, 0.2109, 0.7564], ["C", "2i", 0.4052, 0.0751, 0.8006], ["O", "2i", 0.0703, 0.8278, 0.1168], ["O", "2i", 0.0447, 0.1006, 0.1992], ["Cl", "2i", 0.1406, 0.5781, 0.7863], ["Cl", "2i", 0.3583, 0.4147, 0.2276]], "relaxed_in": "r²SCAN+rVV10", "starting_structure": "a measured one from the Crystallography Open Database"}, "values": {"gap_slope_with_pressure_meV_per_GPa": null, "gap_slope_with_log_volume_eV": null, "least_direct_gap_slope_with_log_volume_eV": null, "hydrostatic_bulk_modulus_GPa": 10.8}, "ground_state": {"method": "r²SCAN+rVV10", "program": "dft", "energy_above_hull_meV_per_atom": 166, "band_gap_eV": 3.37, "magnetic_order": "none"}, "notes_on_the_results": {"notes": ["With 2% less and more volume (steps of 0.02 in ln V), and the shape and atoms relaxed, the pressure changes by +0.23 and −0.20 GPa, which is a bulk modulus of 10.8 GPa. Each 1% of volume changes a by 0.24%, b by 0.40% and c by 0.57%, and the angles too.", "The r²SCAN+rVV10 gap changes by −42 meV when squeezed and by +4 meV when stretched. Those make no single slope. The squeezed side alone gives a dE/d ln V of 2.11 eV and the stretched side 0.21, and neither counts as a result.", "The least direct gap changes by −19 meV when squeezed and by −15 meV when stretched. Those make no single slope. The squeezed side alone gives a dE/d ln V of 0.96 eV and the stretched side −0.76, and neither counts as a result."]}, "run_times": {"this_property": ["r²SCAN+rVV10 relaxation in a fixed cell, 11 runs (34 atoms, 96 k-points): from 19 s (3 steps) to 72 s (7 steps) on 16 vCPUs, summing to 8.5 min.", "r²SCAN+rVV10 single point with band energies, 3 runs (34 atoms, 36 k-points, bands at 55 k-points): 10 to 19 s each on 16 vCPUs, summing to 46 s.", "Together these used 2.5 vCPU-hours."]}}